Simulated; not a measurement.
{"material": "amorphous SiO₂/largely crystalline HfO₂ with an oxide layer of 50% La and 50% Zr, at 3.6×10¹⁴ cations/cm²", "family": "thinner and thicker dipole layers between amorphous silica and largely crystalline hafnia", "design": {"dopant": "La", "codopant": "Zr", "share": 50, "cations": 4}, "added_cations_1e14_per_cm2": {"La": 1.81, "Zr": 1.81}, "method": "Learned potentials made this structure. NEP89 quenched the two films, and PET-MAD relaxed them, and then, with every mass set to 25 u, melted the middle of the stack at 5000 K, held it at 3200 K for 4.5 ps, cooled it to 1400 K in 9 ps and then to 100 K, and relaxed it. r²SCAN at 500 eV (PAW, Γ point, dipole correction) then relaxed it for up to 12 steps, towards 0.12 eV/Å. Atoms tagged 0 stayed where the potentials put them, and those tagged 2 moved as one body. The undoped stacks' and crystalline oxides' values were calculated beforehand in the DFT code, with the same PAW files. A threshold shift is the vacuum step of a blank, which is the same stack with a layer of HfO₂, less this stack's. The blank's layer has as many cations as this one. What HSE06 adds to the blank is taken from a blank with eight. No cell was tested for whether bonds still join the silica to the hafnia.", "check_against_measurements": "At this dose the method failed its check. With La, Al and Y, mean shifts from the blank were 0.165 V off, where predicting no shift gives 0.166, though the three came out in the measured order. From the stack with no layer, which wasn't the check's zero, they were 0.05 V off. The measured values were interpolated or scaled from other doses, and the other elements and quantities are unchecked at this one. Measured with La alone, in other stacks: −55 mV for each 10¹⁴/cm² (Suarez-Segovia et al., IEEE Electron Device Letters), and −0.35 V from a cap of unknown dose (Sato et al., VLSI Symposium 2008). No measured shift was compared for Zr.", "limits": "There is no silicon channel, gate metal or fixed charge, and the layer was put at the interface by hand. The potentials have no explicit long-range electrostatics. PET-MAD's energies favour large dipoles more than r²SCAN's do, so it probably exaggerates differences between layers. The slab's free faces can set its gap. The melt's height is fixed by an assumed volume for each oxide, which the added thickness mostly repeats.", "note": "This is one small glass. Its step scatters from glass to glass by 0.6 to 1.2 V, depending on the layer, so only the mean of many is a prediction. A state's shares are as the DFT code divides it among the atoms, and another division would give other shares.", "zero_of_the_shifts": "The blank only adds HfO₂ to HfO₂, which should shift nothing, yet its vacuum step lies 0.21 ± 0.05 V from that of the stack with no layer, for an unknown cause. So the zero of these shifts is unsure by about that much, and those from the blank were mostly more negative than the measured ones.", "threshold_shift_of_all_cells_V": {"mean": -0.257, "standard_error": 0.071, "cells": 127, "mean_from_the_stack_with_no_layer": -0.046}, "r2SCAN": {"vacuum_step_hafnia_less_silica_eV": -1.512, "slab_gap_eV": 4.006, "highest_filled_state_shares": {"O": 0.95, "Si": 0.03, "Hf": 0.01, "La": 0.01, "Zr": 0.01}, "lowest_empty_state_shares": {"O": 0.39, "Si": 0.0, "Hf": 0.6, "La": 0.0, "Zr": 0.0}, "threshold_shift_V": 0.34, "largest_force_left_eV_per_angstrom": 0.173, "dopants": {"La": {"effective_coordination_number": 5.39, "oxygen_bond_angstrom": 2.396, "share_of_its_oxygens_on_Si": 0.5, "share_of_its_oxygens_on_Hf": 0.62}, "Zr": {"effective_coordination_number": 5.93, "oxygen_bond_angstrom": 2.123, "share_of_its_oxygens_on_Si": 0.33, "share_of_its_oxygens_on_Hf": 0.67}}, "Si_O_Si_bridges": 43, "oxygens_on_one_Si": 10, "O_O_bonds": 0}, "structure_from_the_learned_potentials": {"cell_angstrom": [10.5, 10.5, 28.0], "elements": "O Si O Si O O O Si O O Si Si O O Si Si O Si O Si O O O O O O Si O O Si Si O Si O O O O O O O O O Si O Si Si Si Si O O O O O O O O Si Si O O O O Si Si O O Si O O O O Si O O Hf O Hf O O O O O O O Hf Hf O Hf O O O O O O O O O O O Hf O Hf O O O Hf Hf O Hf O Hf O O O O Hf O O O O O Hf Hf Hf O Hf O Hf O O O O O Hf Hf O Hf Hf Hf O Hf O Hf O La O O O O O O Zr La Zr O", "tags": "10011010111001110001011000111001110010000001100101111000100010110011111012112111111111122212211122222221211122212221212122211111222121122221112211111111111", "positions_angstrom": [[8.002, 0.083, 13.026], [8.084, 5.656, 6.676], [2.458, 1.23, 7.872], [1.205, 1.379, 11.967], [4.022, 5.862, 9.912], [4.621, 7.228, 5.581], [2.344, 3.665, 9.865], [8.967, 0.831, 7.261], [3.36, 8.293, 12.647], [5.189, 8.307, 10.571], [6.947, 2.279, 11.05], [7.81, 8.662, 6.878], [7.625, 8.585, 8.511], [8.292, 6.265, 10.814], [2.792, 5.089, 10.661], [6.395, 8.999, 9.628], [8.011, 5.58, 8.305], [2.859, 3.557, 5.843], [8.404, 7.239, 6.349], [7.327, 7.817, 14.204], [5.014, 1.647, 7.319], [8.589, 7.218, 13.265], [10.424, 2.42, 11.967], [6.356, 9.006, 6.246], [0.539, 3.223, 8.041], [4.599, 8.04, 8.045], [8.356, 10.306, 11.494], [9.893, 4.326, 10.041], [6.115, 8.13, 13.145], [5.016, 5.669, 5.995], [3.93, 6.607, 8.471], [7.362, 9.218, 10.893], [1.243, 7.317, 9.313], [3.158, 4.75, 12.191], [9.648, 1.973, 6.312], [4.716, 5.544, 7.573], [1.271, 0.899, 10.37], [10.43, 6.488, 9.029], [6.643, 5.344, 5.911], [5.637, 10.237, 8.834], [2.336, 6.854, 8.229], [2.965, 3.714, 7.455], [6.07, 1.26, 8.466], [8.051, 1.144, 10.649], [4.881, 8.66, 12.18], [10.417, 3.417, 6.522], [4.815, 8.59, 6.515], [6.667, 5.058, 14.701], [9.85, 0.458, 8.555], [9.845, 9.776, 11.012], [6.741, 6.62, 15.154], [2.481, 2.082, 12.678], [1.725, 6.513, 10.728], [3.967, 4.629, 5.248], [7.546, 1.38, 7.819], [0.984, 8.976, 9.12], [8.294, 5.852, 12.404], [3.644, 0.997, 6.73], [3.87, 9.921, 6.3], [9.304, 4.615, 6.291], [6.16, 2.127, 12.424], [1.226, 3.705, 5.54], [9.113, 5.668, 9.519], [9.545, 3.673, 11.478], [8.76, 9.914, 6.473], [3.258, 1.998, 5.484], [0.236, 10.299, 9.719], [4.939, 10.282, 12.443], [5.979, 2.29, 9.729], [7.941, 3.525, 11.269], [7.899, 4.308, 15.44], [2.073, 2.758, 8.407], [8.225, 5.412, 18.338], [3.214, 9.158, 20.93], [4.806, 3.703, 17.287], [8.485, 7.863, 19.092], [1.461, 8.044, 21.215], [10.25, 10.272, 16.941], [0.068, 4.919, 17.488], [3.382, 7.867, 17.08], [4.95, 7.807, 19.177], [5.184, 4.426, 15.096], [4.89, 2.626, 19.068], [7.985, 8.946, 15.12], [3.118, 1.069, 18.603], [3.394, 6.592, 18.563], [6.63, 8.111, 17.269], [10.212, 0.131, 22.318], [8.461, 4.228, 22.744], [4.96, 4.228, 22.752], [3.275, 2.374, 17.037], [8.463, 1.422, 22.693], [1.464, 9.482, 22.742], [6.667, 2.873, 17.234], [8.526, 2.584, 19.027], [1.46, 2.501, 18.958], [10.211, 9.158, 20.929], [8.46, 9.48, 22.744], [4.961, 6.671, 22.694], [3.213, 5.378, 22.32], [10.209, 1.381, 20.734], [3.214, 0.127, 22.321], [1.459, 6.672, 22.687], [8.45, 0.068, 18.764], [1.458, 1.424, 22.691], [10.234, 1.086, 18.56], [10.044, 6.542, 18.56], [2.991, 10.331, 16.868], [6.712, 0.129, 22.32], [3.214, 3.908, 20.929], [8.46, 2.792, 21.218], [5.026, 9.803, 15.1], [6.708, 3.909, 20.931], [3.213, 1.381, 20.738], [4.962, 9.479, 22.748], [1.509, 3.548, 16.994], [6.706, 6.632, 20.738], [6.808, 0.142, 16.871], [6.709, 9.16, 20.928], [1.43, 10.368, 18.833], [10.211, 6.63, 20.734], [8.46, 8.044, 21.218], [6.71, 5.377, 22.322], [1.378, 8.956, 17.141], [5.261, 5.439, 18.181], [8.421, 9.252, 17.104], [4.944, 0.094, 18.636], [4.989, 9.332, 17.023], [1.464, 4.23, 22.744], [3.213, 6.631, 20.737], [4.965, 1.422, 22.696], [4.566, 1.875, 14.429], [8.463, 6.669, 22.688], [3.541, 3.494, 13.75], [6.708, 6.744, 18.672], [10.213, 3.906, 20.929], [4.962, 8.041, 21.219], [1.463, 2.792, 21.217], [10.213, 5.378, 22.317], [2.14, 3.723, 15.07], [6.736, 1.277, 18.556], [10.212, 2.433, 16.935], [4.961, 2.791, 21.221], [6.71, 1.383, 20.736], [1.085, 8.162, 13.008], [2.9, 4.857, 17.689], [9.612, 4.883, 12.592], [1.46, 7.465, 18.891], [1.49, 8.755, 15.086], [10.064, 7.777, 17.042], [6.961, 5.176, 13.076], [8.636, 3.753, 17.23], [2.938, 0.149, 14.453], [6.125, 0.599, 13.799], [1.088, 0.004, 12.843]]}, "structure_after_r2SCAN": {"cell_angstrom": [10.5, 10.5, 28.0], "elements": "O Si O Si O O O Si O O Si Si O O Si Si O Si O Si O O O O O O Si O O Si Si O Si O O O O O O O O O Si O Si Si Si Si O O O O O O O O Si Si O O O O Si Si O O Si O O O O Si O O Hf O Hf O O O O O O O Hf Hf O Hf O O O O O O O O O O O Hf O Hf O O O Hf Hf O Hf O Hf O O O O Hf O O O O O Hf Hf Hf O Hf O Hf O O O O O Hf Hf O Hf Hf Hf O Hf O Hf O La O O O O O O Zr La Zr O", "tags": "10011010111001110001011000111001110010000001100101111000100010110011111012112111111111122212211122222221211122212221212122211111222121122221112211111111111", "positions_angstrom": [[8.108, 0.157, 12.995], [8.084, 5.656, 6.676], [2.458, 1.23, 7.872], [1.17, 1.385, 11.881], [4.023, 5.856, 9.898], [4.621, 7.228, 5.581], [2.333, 3.651, 9.849], [8.967, 0.831, 7.261], [3.229, 8.478, 12.445], [5.15, 8.318, 10.487], [6.905, 2.233, 11.068], [7.81, 8.662, 6.878], [7.625, 8.585, 8.511], [8.288, 6.289, 10.731], [2.784, 5.082, 10.614], [6.399, 9.002, 9.621], [8.011, 5.58, 8.305], [2.859, 3.557, 5.843], [8.404, 7.239, 6.349], [7.099, 7.676, 14.011], [5.014, 1.647, 7.319], [8.451, 7.174, 13.165], [10.433, 2.452, 11.921], [6.356, 9.006, 6.246], [0.539, 3.223, 8.041], [4.599, 8.04, 8.045], [8.331, 10.296, 11.472], [9.89, 4.319, 10.004], [5.845, 7.771, 13.003], [5.016, 5.669, 5.995], [3.93, 6.607, 8.471], [7.343, 9.163, 10.926], [1.242, 7.317, 9.296], [3.19, 4.728, 12.113], [9.648, 1.973, 6.312], [4.716, 5.544, 7.573], [1.247, 0.904, 10.3], [10.43, 6.488, 9.029], [6.643, 5.344, 5.911], [5.637, 10.237, 8.834], [2.336, 6.854, 8.229], [2.965, 3.714, 7.455], [6.07, 1.26, 8.466], [7.981, 1.091, 10.587], [4.817, 8.656, 12.078], [10.417, 3.417, 6.522], [4.815, 8.59, 6.515], [6.561, 4.957, 14.433], [9.85, 0.458, 8.555], [9.813, 9.739, 10.956], [6.713, 6.468, 15.066], [2.549, 1.992, 12.466], [1.716, 6.498, 10.703], [3.967, 4.629, 5.248], [7.546, 1.38, 7.819], [0.984, 8.976, 9.12], [8.213, 5.821, 12.282], [3.644, 0.997, 6.73], [3.87, 9.921, 6.3], [9.304, 4.615, 6.291], [6.209, 2.103, 12.493], [1.226, 3.705, 5.54], [9.123, 5.657, 9.483], [9.508, 3.66, 11.426], [8.76, 9.914, 6.473], [3.258, 1.998, 5.484], [0.221, 10.287, 9.695], [5.127, 10.199, 12.507], [5.926, 2.264, 9.75], [7.922, 3.482, 11.182], [7.796, 4.093, 15.002], [2.073, 2.758, 8.407], [8.024, 5.421, 17.862], [3.014, 9.127, 20.495], [4.577, 3.687, 16.913], [8.304, 7.815, 18.708], [1.262, 8.013, 20.78], [10.104, 10.276, 16.545], [-0.125, 4.903, 17.055], [3.088, 7.691, 16.654], [4.704, 7.8, 18.716], [5.064, 4.403, 14.83], [4.654, 2.584, 18.66], [7.626, 8.969, 14.763], [2.952, 1.05, 18.196], [3.16, 6.484, 18.19], [6.485, 8.295, 17.002], [10.013, 0.1, 21.883], [8.261, 4.198, 22.309], [4.76, 4.197, 22.316], [3.043, 2.314, 16.649], [8.264, 1.392, 22.258], [1.265, 9.452, 22.307], [6.47, 3.027, 16.96], [8.376, 2.555, 18.605], [1.26, 2.467, 18.563], [10.012, 9.127, 20.494], [8.261, 9.449, 22.309], [4.762, 6.64, 22.259], [3.014, 5.347, 21.885], [10.009, 1.35, 20.298], [3.014, 0.096, 21.886], [1.259, 6.641, 22.252], [8.233, 0.035, 18.358], [1.258, 1.393, 22.255], [10.066, 1.07, 18.16], [9.831, 6.524, 18.128], [2.819, 10.218, 16.554], [6.513, 0.098, 21.885], [3.015, 3.878, 20.494], [8.261, 2.762, 20.783], [5.018, 9.653, 15.016], [6.508, 3.878, 20.496], [3.014, 1.35, 20.303], [4.763, 9.448, 22.312], [1.314, 3.509, 16.576], [6.507, 6.601, 20.303], [7.058, 0.564, 16.171], [6.51, 9.129, 20.493], [1.241, 10.352, 18.466], [10.012, 6.6, 20.299], [8.261, 8.013, 20.783], [6.511, 5.346, 21.887], [1.16, 8.924, 16.781], [5.04, 5.467, 17.743], [8.271, 9.337, 16.656], [4.869, 0.112, 18.111], [4.607, 9.087, 16.811], [1.265, 4.199, 22.309], [3.014, 6.601, 20.301], [4.766, 1.391, 22.261], [4.565, 1.789, 14.404], [8.264, 6.638, 22.253], [3.565, 3.383, 13.557], [6.539, 6.751, 18.226], [10.013, 3.876, 20.494], [4.762, 8.01, 20.784], [1.264, 2.762, 20.782], [10.013, 5.347, 21.882], [2.071, 3.763, 14.737], [6.601, 1.306, 18.062], [10.064, 2.393, 16.524], [4.761, 2.76, 20.786], [6.511, 1.352, 20.301], [0.865, 8.185, 12.76], [2.684, 4.748, 17.408], [9.526, 4.871, 12.539], [1.24, 7.443, 18.494], [1.332, 8.701, 14.787], [9.828, 7.779, 16.624], [6.814, 5.181, 12.831], [8.501, 3.721, 16.826], [3.04, -0.003, 14.072], [6.3, 0.579, 14.005], [0.967, 0.058, 12.775]]}, "run_times": ["melt and quench of 2 cells with the learned potential PET-MAD, 64 runs (155 atoms): 3,767 to 5,596 s each on 4 vCPUs (AMD EPYC, Intel Xeon).", "r²SCAN relaxation, 128 runs (155 atoms): 109 to 782 s each on 16 vCPUs (AMD EPYC, Intel Xeon).", "HSE06 single point, 3 runs (155 atoms): 532 to 714 s each on 16 vCPUs (AMD EPYC, Intel Xeon)."]}